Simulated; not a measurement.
{"formula": "Pd2AuBi2", "space_group": "C2/m", "property": "plasma frequency and Fermi velocity", "method": {"name": "r²SCAN", "program": "The DFT code and BoltzTraP2 26.3.1", "known_error": "In our tests on 28 metals, its plasma frequencies missed the measured ones by 13% in the median and were mostly too high, most of all in the magnets Fe and FeSn, at 1.7 and 2.6 times the measured."}, "notes": ["BoltzTraP2 interpolated the bands from 1944 irreducible k-points. The sums over the Fermi surface are at 300 K, without spin–orbit coupling. The plasma frequency is Drude's, unscreened. All electrons are taken to have one mean free path λ, which isn't calculated. Correlations that make electrons heavier are left out."], "structure": {"cell": {"a": 12.008, "b": 5.166, "c": 8.125, "beta": 121.38}, "sites": [["Pd", "4i", 0.0025, 0, 0.1901], ["Pd", "4i", 0.3754, 0, 0.9753], ["Au", "4i", 0.1362, 0, 0.604], ["Bi", "4i", 0.2324, 0, 0.1542], ["Bi", "4i", 0.4035, 0, 0.6525]], "relaxed_in": "r²SCAN", "starting_structure": "a calculated one from the Alexandria database"}, "values": {"plasma_frequency_eV": 4.65, "rms_fermi_velocity_1e5_m_per_s": 6.31, "resistivity_times_mean_free_path_1e-16_ohm_m2": 15.2, "lowest_plasma_frequency_eV": 4.47, "highest_plasma_frequency_eV": 4.98, "resistivity_times_mean_free_path_along_best_axis_1e-16_ohm_m2": 13.1, "resistivity_times_mean_free_path_along_worst_axis_1e-16_ohm_m2": 16.8}, "ground_state": {"method": "r²SCAN", "program": "dft", "energy_above_hull_meV_per_atom": 89, "magnetic_order": "none"}, "notes_on_the_results": {"notes": ["The plasma frequency is 4.98 eV at 15° from a, 4.48 along b and 4.47 at 15° from the normal to the ab plane, with a root mean square of 4.65. On their own k-mesh, these sums have 0.45 states per eV and atom at the Fermi level.", "The resistivity times λ is 13.1 × 10⁻¹⁶ Ω m² at 8° from a, 16.2 at 8° from the normal to the ab plane and 16.8 along b, with a harmonic mean of 15.2."]}, "run_times": {"this_property": ["r²SCAN single point with band energies, 8 runs (10 atoms, 200 k-points): from 25 s (bands at 116 k-points) to 66 s (bands at 746 k-points) on 16 vCPUs (Intel Xeon), summing to 5.3 min.", "BoltzTraP2, band interpolation and Boltzmann transport, 4 runs (10 atoms, 6 bands): from 6 s (116 irreducible k-points) to 24 s (1,944 irreducible k-points) on 4 vCPUs (AMD EPYC), summing to 57 s.", "Together these used 89 vCPU-minutes."]}}